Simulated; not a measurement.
{"formula": "Ca2Au2Bi", "space_group": "Cmmm", "property": "plasma frequency and Fermi velocity", "method": {"name": "r²SCAN+rVV10", "program": "The DFT code and BoltzTraP2 26.3.1", "known_error": "In our tests on 28 metals, its plasma frequencies missed the measured ones by 13% in the median and were mostly too high, most of all in the magnets Fe and FeSn, at 1.7 and 2.6 times the measured."}, "notes": ["BoltzTraP2 interpolated the bands from 285 irreducible k-points. The sums over the Fermi surface are at 300 K, without spin–orbit coupling. The plasma frequency is Drude's, unscreened. All electrons are taken to have one mean free path λ, which isn't calculated. Correlations that make electrons heavier are left out."], "values": {"plasma_frequency_eV": 4.91, "rms_fermi_velocity_1e5_m_per_s": 9.84, "resistivity_times_mean_free_path_1e-16_ohm_m2": 21.5, "lowest_plasma_frequency_eV": 3.82, "highest_plasma_frequency_eV": 6.36, "resistivity_times_mean_free_path_along_best_axis_1e-16_ohm_m2": 14.3, "resistivity_times_mean_free_path_along_worst_axis_1e-16_ohm_m2": 36.1}, "structure": {"cell": {"a": 4.617, "b": 14.968, "c": 3.591}, "sites": [["Ca", "4i", 0, 0.1301, 0], ["Au", "4j", 0, 0.2998, 0.5], ["Bi", "2c", 0.5, 0, 0.5]], "relaxed_in": "r²SCAN+rVV10", "starting_structure": "a calculated one from the Open Quantum Materials Database"}, "ground_state": {"method": "r²SCAN+rVV10", "program": "dft", "energy_above_hull_meV_per_atom": 0, "magnetic_order": "none"}, "notes_on_the_results": {"notes": ["The plasma frequency is 6.36 eV along c, 4.16 along a and 3.82 along b, with a root mean square of 4.91. On their own k-mesh, these sums have 0.24 states per eV and atom at the Fermi level.", "The resistivity times λ is 14.3 × 10⁻¹⁶ Ω m² along c, 23.9 along a and 36.1 along b, with a harmonic mean of 21.5."]}, "run_times": {"this_property": ["r²SCAN+rVV10 single point with band energies (5 atoms, 384 k-points, bands at 112 k-points): 19 s on 4 vCPUs (AMD EPYC).", "r²SCAN+rVV10 single point with band energies, 2 runs (5 atoms, 384 k-points): 9 s (bands at 285 k-points) and 13 s (bands at 320 k-points) on 16 vCPUs (AMD EPYC).", "BoltzTraP2, band interpolation and Boltzmann transport, 2 runs (5 atoms, 3 bands): 8 s (112 irreducible k-points) and 10 s (285 irreducible k-points) on 4 vCPUs (AMD EPYC).", "Together these used 8.3 vCPU-minutes."]}}